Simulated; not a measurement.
{"material": "amorphous Dy₀.₈Hf₀.₂O₁.₆ on monolayer WSe₂", "family": "amorphous insulators on monolayer channels", "design": {"channel": "WSe2", "host": "Dy", "guest": "Hf", "share": 0.2, "nitrogen": 0}, "what": "one periodic stack of partly crystallised Dy₀.₈Hf₀.₂O₁.₆ and monolayer WSe₂, with two interfaces", "formula": "Dy36Hf9W12H8O76Se24", "method": "A stack is periodic, with one perfect trigonal prismatic sheet of 12 formula units between the two faces of a film of the insulator. The film was melted and quenched alone by the learned potential PET-MAD, with every mass set to 25 u, and four hydrogens on each face, which extra anions balance (two H₂O in an oxide). Restraints kept it within 21 Å, the anions apart, and each hydrogen on an anion near its face. That potential, with D3's dispersion, laid the sheet on the film and set the stack's height. Then r²SCAN+rVV10 relaxed its atoms for up to about eight steps at Γ, and r²SCAN at one other k-point lined up the sheet and the film's middle by the potentials at their atoms. The insulator's edges are medians over 6 cells of the glass alone, which PET-MAD quenched and r²SCAN relaxed. They are from PBE0 with 1/ε∞ of exact exchange, in one snapshot of PET-MAD's zero-point and 300 K vibrations. The sheet is cut from the 2H crystal, as r²SCAN+rVV10 relaxes that. Its edges are the free sheet's in HSE06, each moved as spin–orbit coupling moves r²SCAN's. The code is our DFT code, but for the crystal, the spin–orbit shifts and the glass's ε∞, which are VASP's.", "check_against_measurements": {"summary": "This method failed its check, against 20 barriers for holes by photoemission on MoS₂ and WS₂ of one or more layers. A change of insulator was 1.31 eV off (root mean square), where 0.5 was allowed and predicting no change gives 1.28. The values were 1.0 eV off, and the worst, one each of TiO₂ and ZnO, 2.5 eV. Three changes of channel on silica were 0.95 eV off, against 0.57. Six conduction edges by internal photoemission were from 0.4 eV too low to 1.4 eV too high. These figures are from before hydrogen was tethered to the anions in the melt. The channel's gap, which the barrier for electrons subtracts, is unchecked, as are the density, the permittivity and the bonds.", "properties": {}}, "known_limit": "Where our DFT code holds a lanthanide's 4f shell in the core, it uses pslibrary's PAW files with an added f projector. That projector was set by agreement with VASP, so a repeat in VASP isn't wholly independent.", "caveats": ["The barriers rest on the dipoles of the film's faces, which the potential and the assumed amount of hydrogen set, and the standard errors leave that out. The potential feels no long-range field, and nothing keeps a film unpolarised. So a stack's barriers are for the film's middle, between faces whose own can differ by 2 eV. An insulator that is grown on a sheet may meet it quite differently, and its screening of the sheet's gap isn't included.", "A stack has a gap if r²SCAN gives it over 0.3 eV at its one k-point. The others are averaged in, and the mean is unsound if they are the majority.", "The learned potential treated Dy as Y. DFT has Dy with its 4f shell in the core, so the edges leave out any 4f levels.", "By our own rule, a cell is partly crystallised if its cations' strongest Bragg peak is over half a perfect crystal's. Glassy ones have 0.15 to 0.4 of it, and some lie between.", "The hybrid's gaps of these glasses can miss those of real films by about 2 eV either way. Silica's is 9.9 eV against a measured 8.9 (Afanas'ev and Stesmans, 2000).", "The quick quench leaves defects in some films, such as molecules of water, or silicon with under four anions."], "this_stack": {"electron_barrier_ev": 2.23, "hole_barrier_ev": 1.522, "r2scan_gap_at_one_k_point_ev": 2.117}, "mean_of_all_stacks": {"electron_barrier_ev": 2.505, "hole_barrier_ev": 1.246, "percent_with_a_gap": 100.0}, "partly_crystallised": true, "strongest_bragg_peak_of_the_cations": 0.519, "closest_pair_across_without_hydrogen": {"atoms": "Se–O", "angstrom": 3.05}, "hydrogens_on_no_anion": 0, "oxygens_with_two_or_more_hydrogens": 0, "quench_ps": 14.4, "structure_from_learned_potential": {"lattice_angstrom": [[11.424, 0.0, 0.0], [-5.712, 9.894, 0.0], [0.0, 0.0, 25.22]], "sites_fractional": [["W", 0.184, 0.6798, 0.066], ["Se", 0.8508, 0.347, 0.0006], ["Se", 0.8523, 0.3489, 0.132], ["W", 0.3502, 0.0139, 0.0663], ["Se", 0.0171, 0.6801, 0.0002], ["Se", 0.0179, 0.6819, 0.1315], ["W", 0.1836, 0.1808, 0.0665], ["Se", 0.8482, 0.8456, 0.0015], ["Se", 0.8528, 0.8476, 0.1311], ["W", 0.3499, 0.513, 0.0669], ["Se", 0.0169, 0.1797, 0.0003], ["Se", 0.0174, 0.1805, 0.1328], ["W", 0.5163, 0.846, 0.0669], ["Se", 0.1841, 0.5128, 0.0004], ["Se", 0.1831, 0.5135, 0.1326], ["W", 0.5171, 0.3475, 0.067], ["Se", 0.1845, 0.0148, 0.0], ["Se", 0.1838, 0.0141, 0.132], ["W", 0.6825, 0.6785, 0.0671], ["Se", 0.3508, 0.3472, 0.0008], ["Se", 0.3498, 0.3467, 0.1329], ["W", 0.8513, 0.0148, 0.0665], ["Se", 0.5169, 0.6797, 0.001], ["Se", 0.5162, 0.6796, 0.1329], ["W", 0.6841, 0.1812, 0.0666], ["Se", 0.351, 0.8471, 0.0005], ["Se", 0.3492, 0.8472, 0.1321], ["W", 0.8502, 0.5139, 0.0665], ["Se", 0.5177, 0.181, 0.0008], ["Se", 0.5162, 0.1799, 0.1323], ["W", 0.0187, 0.8479, 0.0657], ["Se", 0.6833, 0.5134, 0.0008], ["Se", 0.6843, 0.5134, 0.1332], ["W", 0.0177, 0.3467, 0.0665], ["Se", 0.6832, 0.0134, 0.001], ["Se", 0.684, 0.0136, 0.132], ["O", 0.9733, 0.2719, 0.2599], ["Dy", 0.8325, 0.6639, 0.296], ["O", 0.412, 0.1118, 0.5807], ["Hf", 0.6298, 0.9843, 0.3791], ["Hf", 0.4663, 0.4048, 0.3127], ["Dy", 0.9464, 0.9557, 0.66], ["Dy", 0.844, 0.4457, 0.5274], ["Dy", 0.8081, 0.6824, 0.7549], ["O", 0.6267, 0.0727, 0.4526], ["Dy", 0.4635, 0.9875, 0.7402], ["O", 0.7897, 0.479, 0.3446], ["O", 0.6939, 0.8067, 0.4859], ["Dy", 0.1779, 0.6966, 0.7617], ["O", 0.147, 0.1217, 0.8156], ["O", 0.5809, 0.9596, 0.2944], ["O", 0.1316, 0.2917, 0.4], ["Dy", 0.1756, 0.7648, 0.2543], ["O", 0.599, 0.5966, 0.719], ["O", 0.3446, 0.4844, 0.467], ["O", 0.1992, 0.0608, 0.3891], ["O", 0.7328, 0.8944, 0.3437], ["O", 0.8328, 0.9504, 0.5732], ["Dy", 0.7967, 0.11, 0.7459], ["O", 0.9866, 0.4199, 0.575], ["O", 0.7075, 0.4279, 0.6776], ["Hf", 0.0477, 0.0824, 0.5417], ["O", 0.3692, 0.7335, 0.7188], ["O", 0.3059, 0.6332, 0.5417], ["Dy", 0.8618, 0.7639, 0.5247], ["O", 0.9688, 0.5918, 0.2603], ["O", 0.8534, 0.7368, 0.6695], ["Dy", 0.1596, 0.4065, 0.5298], ["O", 0.1886, 0.7103, 0.4205], ["Dy", 0.599, 0.2077, 0.6422], ["O", 0.6733, 0.2048, 0.7326], ["Dy", 0.2419, 0.287, 0.6613], ["O", 0.0514, 0.9239, 0.5804], ["O", 0.007, 0.0765, 0.3144], ["O", 0.0523, 0.1873, 0.6083], ["O", 0.2008, 0.5264, 0.81], ["O", 0.4153, 0.1483, 0.7173], ["O", 0.9714, 0.9586, 0.4787], ["Dy", 0.6258, 0.2903, 0.3915], ["O", 0.3384, 0.0049, 0.2495], ["O", 0.9517, 0.1854, 0.5077], ["O", 0.7399, 0.7916, 0.8142], ["Dy", 0.2042, 0.0196, 0.7523], ["O", 0.7022, 0.194, 0.2401], ["Hf", 0.9789, 0.3135, 0.6399], ["Dy", 0.53, 0.7337, 0.303], ["O", 0.2057, 0.4483, 0.6299], ["O", 0.7831, 0.17, 0.6432], ["O", 0.0431, 0.4524, 0.3557], ["Hf", 0.9565, 0.9797, 0.8265], ["O", 0.9546, 0.6156, 0.7509], ["Dy", 0.2935, 0.2618, 0.4324], ["O", 0.6097, 0.5852, 0.2874], ["O", 0.3297, 0.9209, 0.4929], ["O", 0.9184, 0.3406, 0.7893], ["O", 0.4682, 0.2137, 0.4703], ["O", 0.9705, 0.4535, 0.6859], ["O", 0.8383, 0.6001, 0.583], ["O", 0.4822, 0.3739, 0.3879], ["O", 0.548, 0.2801, 0.3009], ["Dy", 0.1212, 0.3011, 0.7862], ["Hf", 0.8119, 0.4083, 0.7427], ["Dy", 0.1361, 0.3125, 0.3119], ["O", 0.1629, 0.8244, 0.6957], ["O", 0.8195, 0.0506, 0.4214], ["Hf", 0.5062, 0.0804, 0.5123], ["O", 0.6939, 0.4573, 0.7844], ["Dy", 0.935, 0.2831, 0.421], ["Dy", 0.9625, 0.5943, 0.4024], ["O", 0.8101, 0.3853, 0.4429], ["Dy", 0.9326, 0.9513, 0.3894], ["O", 0.4873, 0.0635, 0.3636], ["O", 0.1648, 0.0669, 0.6714], ["O", 0.5932, 0.5389, 0.5433], ["Dy", 0.29, 0.9251, 0.4015], ["O", 0.4672, 0.7879, 0.3836], ["O", 0.6067, 0.9499, 0.7792], ["Dy", 0.5105, 0.372, 0.7334], ["O", 0.4875, 0.9738, 0.6527], ["Dy", 0.4633, 0.3174, 0.5477], ["O", 0.3521, 0.5056, 0.3306], ["Dy", 0.6543, 0.9408, 0.6221], ["Dy", 0.2446, 0.9507, 0.6236], ["Dy", 0.3203, 0.6672, 0.6299], ["O", 0.9588, 0.6599, 0.4869], ["Dy", 0.9806, 0.6417, 0.6497], ["Dy", 0.8142, 0.0561, 0.2758], ["Dy", 0.6509, 0.5789, 0.6309], ["O", 0.3052, 0.3416, 0.7429], ["O", 0.2875, 0.2598, 0.2835], ["O", 0.2371, 0.2377, 0.5234], ["Hf", 0.516, 0.0945, 0.2824], ["O", 0.0794, 0.4778, 0.4702], ["O", 0.3362, 0.7004, 0.2534], ["O", 0.9627, 0.8831, 0.8907], ["O", 0.9112, 0.1207, 0.8182], ["O", 0.9719, 0.9062, 0.7566], ["O", 0.7209, 0.8458, 0.2416], ["O", 0.2816, 0.897, 0.7916], ["O", 0.4586, 0.366, 0.6361], ["O", 0.021, 0.227, 0.7098], ["O", 0.7471, 0.92, 0.6971], ["O", 0.7656, 0.1924, 0.3489], ["O", 0.5333, 0.7123, 0.6123], ["O", 0.6485, 0.2816, 0.5558], ["Dy", 0.5671, 0.7637, 0.7445], ["Dy", 0.8801, 0.3848, 0.291], ["Dy", 0.1811, 0.0382, 0.2992], ["O", 0.9105, 0.7537, 0.372], ["O", 0.1726, 0.7363, 0.599], ["Dy", 0.5008, 0.6522, 0.5164], ["Hf", 0.7642, 0.0045, 0.4983], ["O", 0.1841, 0.8467, 0.3279], ["O", 0.6112, 0.9911, 0.5451], ["O", 0.0219, 0.857, 0.2497], ["Dy", 0.1752, 0.7077, 0.5091], ["Dy", 0.2604, 0.5621, 0.4015], ["H", 0.9885, 0.8791, 0.2184], ["H", 0.3175, 0.6344, 0.2259], ["H", 0.7074, 0.2167, 0.2031], ["H", 0.7038, 0.8135, 0.2057], ["H", 0.0377, 0.9058, 0.9139], ["H", 0.8893, 0.3141, 0.8253], ["H", 0.2532, 0.5597, 0.8419], ["H", 0.7032, 0.755, 0.8486]]}, "structure_after_r2scan": {"lattice_angstrom": [[11.424, 0.0, 0.0], [-5.712, 9.894, 0.0], [0.0, 0.0, 25.22]], "sites_fractional": [["W", 0.2023, 0.6992, 0.0656], ["Se", 0.8681, 0.366, 0.9999], ["Se", 0.8697, 0.3674, 0.1322], ["W", 0.3678, 0.0324, 0.0656], ["Se", 0.0353, 0.699, 0.9993], ["Se", 0.0365, 0.701, 0.1317], ["W", 0.2016, 0.199, 0.0655], ["Se", 0.8668, 0.8657, 0.0001], ["Se", 0.8708, 0.867, 0.1311], ["W", 0.3676, 0.5318, 0.0658], ["Se", 0.0348, 0.1992, 0.9993], ["Se", 0.0358, 0.1993, 0.1324], ["W", 0.5349, 0.8658, 0.066], ["Se", 0.2013, 0.5319, 0.9995], ["Se", 0.2013, 0.5321, 0.1323], ["W", 0.5355, 0.3666, 0.0661], ["Se", 0.2024, 0.0332, 0.9988], ["Se", 0.2018, 0.033, 0.132], ["W", 0.7012, 0.6986, 0.0663], ["Se", 0.3689, 0.366, 0.9996], ["Se", 0.3678, 0.3654, 0.1322], ["W", 0.8688, 0.0335, 0.0658], ["Se", 0.535, 0.6991, 0.9998], ["Se", 0.533, 0.6979, 0.132], ["W", 0.7016, 0.1994, 0.0661], ["Se", 0.3688, 0.8661, 0.9995], ["Se", 0.3681, 0.8664, 0.1321], ["W", 0.8686, 0.5332, 0.066], ["Se", 0.5354, 0.1998, 0.9998], ["Se", 0.5331, 0.1988, 0.132], ["W", 0.0364, 0.8669, 0.065], ["Se", 0.7021, 0.5331, 0.9998], ["Se", 0.7023, 0.5327, 0.1328], ["W", 0.0351, 0.3655, 0.066], ["Se", 0.7015, 0.0329, 0.9997], ["Se", 0.702, 0.032, 0.1321], ["O", 0.9697, 0.2682, 0.2605], ["Dy", 0.8293, 0.6587, 0.2986], ["O", 0.408, 0.1067, 0.5813], ["Hf", 0.6256, 0.9814, 0.38], ["Hf", 0.4629, 0.4025, 0.3132], ["Dy", 0.9412, 0.9506, 0.6594], ["Dy", 0.8399, 0.441, 0.5284], ["Dy", 0.8002, 0.6758, 0.7548], ["O", 0.626, 0.0773, 0.4522], ["Dy", 0.4539, 0.9769, 0.7401], ["O", 0.7853, 0.4758, 0.3457], ["O", 0.6935, 0.8004, 0.4853], ["Dy", 0.1689, 0.6896, 0.7621], ["O", 0.1384, 0.1121, 0.8151], ["O", 0.5772, 0.9569, 0.2958], ["O", 0.1281, 0.29, 0.4012], ["Dy", 0.1721, 0.7638, 0.256], ["O", 0.5925, 0.5864, 0.7193], ["O", 0.3412, 0.482, 0.4671], ["O", 0.1936, 0.057, 0.3901], ["O", 0.7301, 0.8919, 0.3441], ["O", 0.8282, 0.9476, 0.5725], ["Dy", 0.7891, 0.1032, 0.7449], ["O", 0.9825, 0.4139, 0.5748], ["O", 0.7033, 0.4233, 0.6784], ["Hf", 0.0438, 0.0793, 0.5418], ["O", 0.358, 0.7273, 0.7191], ["O", 0.3031, 0.6293, 0.5432], ["Dy", 0.8596, 0.7601, 0.5255], ["O", 0.9666, 0.5896, 0.2618], ["O", 0.8464, 0.7304, 0.6696], ["Dy", 0.1572, 0.4027, 0.5305], ["O", 0.1862, 0.7068, 0.4206], ["Dy", 0.5895, 0.2022, 0.644], ["O", 0.6659, 0.199, 0.7334], ["Dy", 0.2373, 0.28, 0.6616], ["O", 0.0447, 0.9174, 0.5798], ["O", 0.0033, 0.0736, 0.3156], ["O", 0.0456, 0.1804, 0.6087], ["O", 0.1917, 0.516, 0.8066], ["O", 0.4099, 0.1408, 0.7161], ["O", 0.9673, 0.9559, 0.4789], ["Dy", 0.6215, 0.2857, 0.3927], ["O", 0.3347, 0.0014, 0.2499], ["O", 0.9487, 0.1818, 0.5074], ["O", 0.7305, 0.7889, 0.8095], ["Dy", 0.198, 0.0126, 0.7514], ["O", 0.6992, 0.1898, 0.2412], ["Hf", 0.9744, 0.3082, 0.6401], ["Dy", 0.5281, 0.7326, 0.3043], ["O", 0.2008, 0.4411, 0.6293], ["O", 0.7765, 0.1675, 0.6429], ["O", 0.0375, 0.4472, 0.3566], ["Hf", 0.9486, 0.9706, 0.8245], ["O", 0.9479, 0.6104, 0.7502], ["Dy", 0.2903, 0.2586, 0.4333], ["O", 0.608, 0.5846, 0.2887], ["O", 0.3248, 0.9166, 0.4937], ["O", 0.9141, 0.3339, 0.7893], ["O", 0.4618, 0.2078, 0.4703], ["O", 0.9669, 0.449, 0.6862], ["O", 0.8304, 0.5926, 0.5832], ["O", 0.4771, 0.3702, 0.3881], ["O", 0.5452, 0.2775, 0.3014], ["Dy", 0.1121, 0.2914, 0.7862], ["Hf", 0.8064, 0.4025, 0.7431], ["Dy", 0.1312, 0.3059, 0.3133], ["O", 0.157, 0.8199, 0.696], ["O", 0.8146, 0.046, 0.4217], ["Hf", 0.5029, 0.0762, 0.5127], ["O", 0.6894, 0.4517, 0.7848], ["Dy", 0.9289, 0.2784, 0.4222], ["Dy", 0.9595, 0.5903, 0.4038], ["O", 0.8072, 0.3834, 0.4434], ["Dy", 0.9283, 0.9471, 0.3902], ["O", 0.4819, 0.0602, 0.3639], ["O", 0.1607, 0.0609, 0.6703], ["O", 0.5819, 0.5354, 0.5455], ["Dy", 0.2861, 0.9234, 0.4031], ["O", 0.4668, 0.7849, 0.3852], ["O", 0.6003, 0.9394, 0.7757], ["Dy", 0.5053, 0.3643, 0.7342], ["O", 0.4836, 0.9679, 0.653], ["Dy", 0.4589, 0.3119, 0.5485], ["O", 0.3467, 0.5026, 0.3295], ["Dy", 0.6501, 0.9402, 0.6207], ["Dy", 0.2371, 0.9438, 0.6228], ["Dy", 0.3119, 0.6609, 0.631], ["O", 0.9562, 0.6554, 0.488], ["Dy", 0.974, 0.6353, 0.6504], ["Dy", 0.8095, 0.0531, 0.2776], ["Dy", 0.645, 0.5721, 0.6319], ["O", 0.2981, 0.3309, 0.7434], ["O", 0.2838, 0.2557, 0.2849], ["O", 0.2342, 0.2345, 0.5243], ["Hf", 0.5119, 0.0916, 0.2832], ["O", 0.0771, 0.4753, 0.4704], ["O", 0.3304, 0.697, 0.2577], ["O", 0.9561, 0.864, 0.8861], ["O", 0.9032, 0.1121, 0.8174], ["O", 0.9653, 0.9018, 0.7542], ["O", 0.7172, 0.8487, 0.2399], ["O", 0.2734, 0.8905, 0.7921], ["O", 0.4555, 0.3574, 0.6373], ["O", 0.0158, 0.2205, 0.7094], ["O", 0.7462, 0.9199, 0.6945], ["O", 0.7625, 0.19, 0.3496], ["O", 0.5286, 0.7104, 0.6213], ["O", 0.6427, 0.2754, 0.5559], ["Dy", 0.5625, 0.7594, 0.7345], ["Dy", 0.8766, 0.3816, 0.2927], ["Dy", 0.1767, 0.0347, 0.3011], ["O", 0.9083, 0.7501, 0.3739], ["O", 0.1643, 0.729, 0.5992], ["Dy", 0.4961, 0.6498, 0.5151], ["Hf", 0.7611, 0.9975, 0.4981], ["O", 0.1802, 0.8444, 0.3294], ["O", 0.5983, 0.9719, 0.5419], ["O", 0.0177, 0.8545, 0.2517], ["Dy", 0.1715, 0.7023, 0.5096], ["Dy", 0.2529, 0.5557, 0.4018], ["H", 0.9779, 0.877, 0.2226], ["H", 0.2879, 0.6004, 0.2525], ["H", 0.7074, 0.2148, 0.2045], ["H", 0.701, 0.803, 0.2066], ["H", 0.0357, 0.8763, 0.9039], ["H", 0.8834, 0.3021, 0.8249], ["H", 0.2834, 0.5596, 0.8189], ["H", 0.6833, 0.7571, 0.8428]]}, "definitions": "The barrier for holes is the channel's valence edge less the insulator's, and that for electrons is the insulator's conduction edge less the channel's. By our own rule, the glass's valence edge passes over one filled level for every 20 anions, which in oxides usually puts it 0.2 to 0.7 eV under the highest, and with nitrogen can put it further. Its conduction edge passes over up to as many empty levels that are spread over fewer than ten atoms.", "run_times": ["r²SCAN and HSE06 on the channel in our DFT code, 2 runs (3 to 12 atoms): 24 to 45 s each on 16 vCPUs (AMD EPYC, Intel Xeon).", "melt, quench and vibrations of the glass with PET-MAD, 6 runs (104 atoms): 1,430 to 1,929 s each on 4 vCPUs (AMD EPYC).", "r²SCAN relaxation of the glass in our DFT code, 6 runs (104 atoms): 166 to 786 s each on 16 vCPUs (AMD EPYC, Intel Xeon).", "levels of the glass in our DFT code, once with HSE06 and twice with dielectric-dependent PBE0, 6 runs (104 atoms): 301 to 602 s each on 16 vCPUs (AMD EPYC, Intel Xeon).", "melt and quench of the film with PET-MAD, 16 runs (129 atoms): 1,291 to 2,322 s each on 4 vCPUs (AMD EPYC, Intel Xeon).", "relaxation of the sheet on the film with PET-MAD and D3, 16 runs (165 atoms): 507 to 794 s each on 4 vCPUs (AMD EPYC).", "r²SCAN+rVV10 relaxation of the stack in our DFT code, 16 runs (165 atoms): 110 to 261 s each on 16 vCPUs (AMD EPYC, Intel Xeon)."]}